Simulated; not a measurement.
{"formula": "CdGeAs2", "space_group": "I-42d", "property": "spin–orbit splittings at the band edges", "method": {"name": "r²SCAN with spin–orbit coupling", "program": "dft", "known_error": "In our tests on 11 semiconductors with no atom heavier than tellurium, r²SCAN's split-off energies were typically 5% under the measured ones (in Carrier and Wei, arXiv:cond-mat/0403409), while its gaps are usually too narrow, and its spin splittings have had only one test against measurement (Sakano et al., arXiv:1205.3005)."}, "notes": ["The bands, and so the gap, were made self-consistent with spin–orbit coupling, with no atom moved."], "caution": "Some of these results are doubtful; see the notes after them.", "values": {"r²SCAN_gap_without_the_coupling_eV": 0.18, "r²SCAN_gap_with_the_coupling_eV": 0.13, "valence_top_at": "Γ", "conduction_bottom_at": "Γ", "valence_spin_splitting_meV": 4, "valence_spin_splitting_coefficient_α_eV_Å": 0.33, "conduction_spin_splitting_meV": 0, "conduction_spin_splitting_coefficient_α_eV_Å": 0.08}, "measured": ["The measured band gap is 0.56 eV, at room temperature, by infrared transmission, on a single crystal, taken here to be of the form with space group I-42d (Huang et al., Journal of Crystal Growth, 2016).", "A measured gap includes the effects of vibrations and of spin–orbit coupling, which usually narrow it, and an optical one is lower again by the exciton's binding. Where the gap is indirect, a value that isn't said to be direct or indirect may be the lowest direct gap.", "Measured: band gap 0.53 eV (0 K).", "Measured: band gap 0.53 eV."], "structure": {"cell": {"a": 5.956, "c": 11.243}, "sites": [["Cd", "4a", 0, 0, 0], ["Ge", "4b", 0, 0, 0.5], ["As", "8d", 0.2784, 0.25, 0.125]], "relaxed_in": "r²SCAN+rVV10", "starting_structure": "a calculated one from the Materials Project"}, "ground_state": {"method": "r²SCAN+rVV10", "program": "dft", "energy_above_hull_meV_per_atom": 0, "magnetic_order": "none"}, "notes_on_the_results": {"notes": ["In so narrow a gap the coupling may have inverted the bands, which this calculation doesn't check.", "r²SCAN's gap with the coupling, 0.13 eV, is well under HSE06's with spin–orbit coupling, 0.46, which can make the spin splittings many times too large.", "Without the coupling, the valence edge at Γ has three levels within 240 meV. With it, the second pair of levels there lies 185 meV lower than the first, and the third 450 meV lower. The closest fit to one threefold level has a split-off energy of 312 meV. That doesn't count as a value, since the coupling may have carried them past the other edge.", "Without the coupling, the conduction edge isn't a threefold level that lies clear of the other bands, so it gets no split-off energy.", "Spins at the valence edge: the band's two branches lie 3.7 meV apart. The edge lies 0.005 Å⁻¹ from Γ, where time reversal makes them meet, and under 1 meV higher than the band there. Near Γ they part by 2αk, with a linear coefficient α of 0.33 eV Å across [0 0 1] and next to nothing along it. The spins turn the opposite way to k as k goes round the point, in Dresselhaus's pattern. Their component along any one axis makes up at most 50% of their squared length, with each direction of k weighted by its splitting squared.", "Spins at the conduction edge: the band's two branches lie within 1 meV of each other. Near Γ they part by 2αk, with a linear coefficient α of 0.08 eV Å across [0 0 1] and next to nothing along it. The spins turn the opposite way to k as k goes round the point, in Dresselhaus's pattern. Their component along any one axis makes up at most 50% of their squared length, with each direction of k weighted by its splitting squared.", "The remaining notes are on the crystal's structure and ground state.", "In r²SCAN+rVV10, a gap as narrow as this crystal's is often half the real one, or less."]}, "run_times": {"this_property": ["r²SCAN single point, 2 runs (8 atoms): 9 s (75 k-points) and 12 s (200 k-points) on 4 vCPUs (AMD EPYC).", "r²SCAN single point with band energies, 3 runs (8 atoms, 147 k-points): from 10 s (bands at 3 k-points) to 40 s (bands at 70 k-points) on 4 vCPUs, summing to 61 s.", "r²SCAN+SOC single point with band energies (8 atoms, 75 k-points, with a search for the band edges): 58 s on 16 vCPUs (AMD EPYC).", "Together these used 21 vCPU-minutes."]}}